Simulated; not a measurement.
{"formula": "MgIn2S4", "space_group": "Imma", "property": "an insulator's quasiparticle gap, as photoemission measures it", "method": {"name": "G₀W₀, starting from the crystal as relaxed in r²SCAN", "program": "dft", "settings": {"start": "HSE06"}, "as_run": ["G₀W₀ from HSE06, by the DFT code, on the structure that r²SCAN relaxed in the DFT code, with the screening's full dependence on frequency and without spin–orbit coupling or phonons."], "by_quantity": ["band gap, least direct gap: G₀W₀ from HSE06"], "in_general": "One step of many-body perturbation theory corrects a starting functional's band edges for screened exchange and correlation. Excitons, phonons and spin–orbit coupling, which usually lower absorption edges, are left out. Started from r²SCAN it averaged 0.1 eV above 24 simple solids' measured gaps, and started from HSE06 0.3, scattering by 0.2. From r²SCAN, shallow filled d levels left gaps too narrow, by 1.4 eV in CuCl and 0.5 in ZnO, probably partly because our basis is incomplete. The DFT code calculates the quasiparticle levels. Our own scripts extrapolate them in plane waves and k-points, interpolate the corrections onto the crystal's denser bands, and for heavy atoms may estimate spin–orbit coupling from its effect in r²SCAN.", "caveats": ["The real crystal is a cubic spinel that is mostly inverse, with Mg and In mixed on the octahedral sites. This is an ordered model of the wholly inverse one, in Imma, whose a and b axes lie at 45° to the cube's."]}, "notes": ["G₀W₀ from HSE06, by the DFT code, on the structure that r²SCAN relaxed in the DFT code, with the screening's full dependence on frequency and without spin–orbit coupling or phonons."], "structure": {"cell": {"a": 7.662, "b": 7.579, "c": 10.729}, "sites": [["Mg", "4a", 0, 0, 0], ["In", "4c", 0.25, 0.25, 0.25], ["In", "4e", 0, 0.25, 0.6152], ["S", "8h", 0, 0.0121, 0.2417], ["S", "8i", 0.2283, 0.25, 0.0083]], "relaxed_in": "r²SCAN", "starting_structure": "a guess, made by putting its elements into the structure of NiFe2O4 from the Materials Project"}, "values": {"band_gap_by_G₀W₀_from_HSE06_in_eV": 2.44, "least_direct_gap_by_G₀W₀_from_HSE06_in_eV": 2.47, "excess_of_the_least_direct_gap_over_the_band_gap_by_G₀W₀_from_HSE06_in_eV": 0.03}, "notes_on_the_results": {"notes": ["Band gap by G₀W₀: 2.44 eV, indirect, from a point near k = (0, 0.5, 0) to Γ. The least direct gap is 2.47 eV, at Γ. Other k-points, in another valley or along a flat band, lie so near an edge in energy that whether the gap is direct is too close to tell. Taken at face value, the valence band is 0.03 eV lower at Γ than at a point near k = (0, 0.5, 0). In r²SCAN the valence-band top is at Γ, where G₀W₀'s band is too near its own top to tell which is higher. Here k is in the reciprocal axes of the conventional cell.", "In HSE06, G₀W₀'s two edge states lie 1.98 eV apart. With bare exact exchange in place of HSE06's exchange and correlation they would lie 7.7 eV apart, so screening takes back 5.2 eV. The quasiparticles' weights Z are 0.78 at the top and 0.82 at the bottom.", "Convergence: 32 k-points, with the screening and the empty bands cut off at 100 eV, give an unconverged 2.39 eV. Extrapolating the mesh, from 16 and 32 points, changes that by 0.00 eV. Extrapolating the basis, by runs with harder PAW files and cutoffs of up to 260 eV on a coarser mesh, from r²SCAN, and by a remainder that is fitted to higher cutoffs in small cells, changes it by +0.06 eV. The numerical error is about ±0.05 eV, mostly from the basis.", "Spin–orbit coupling changes r²SCAN's gap by under 0.02 eV."], "on_the_method": {"caveats": ["The numerical error is about ±0.05 eV, mostly from the basis."], "uncertainty_of_the_calculation": {"band gap": "0.05 eV"}}}, "run_times": {"this_calculation": ["G₀W₀@HSE06 quasiparticle energies with their ground state (14 atoms, 2×2×2 k-mesh, 767 bands, 100 eV screening cutoff): 61 s on 4 vCPUs (AMD EPYC).", "G₀W₀@HSE06 quasiparticle energies with their ground state, 2 runs (14 atoms, 767 bands, 100 eV screening cutoff): 24 s (16 k-points) and 60 s (32 k-points) on 16 vCPUs (AMD EPYC).", "G₀W₀@r²SCAN quasiparticle energies with their ground state, 3 runs (14 atoms, 1 k-point): from 7 s (767 bands, 100 eV screening cutoff) to 21 s (1,575 bands, 165 eV screening cutoff) on 4 vCPUs (AMD EPYC), summing to 39 s.", "G₀W₀@r²SCAN quasiparticle energies with their ground state (14 atoms, 1 k-point, 3,041 bands, 260 eV screening cutoff): 35 s on 16 vCPUs (Intel Xeon).", "r²SCAN single point with band energies, 3 runs (14 atoms, 3×3×3 k-mesh, bands at 1 k-point): 5 s each on 4 vCPUs (AMD EPYC), summing to 15 s.", "r²SCAN+SOC single point with band energies (14 atoms, 3×3×3 k-mesh, with a search for the band edges over many further k-points): 12 s on 16 vCPUs (AMD EPYC).", "Together these used 43 vCPU-minutes."]}}